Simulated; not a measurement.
{"formula": "Li4GaOsO6", "space_group": "C2", "property": "orbital make-up of the electronic states", "method": {"name": "r²SCAN, with Löwdin's projections of the states", "program": "our DFT code", "known_error": "In our tests on 61 crystals, our DFT code and VASP agreed within 0.05 eV on a centre and 1 point on a share nine times in ten, but another choice of orbitals often changes a share by 10 to 60% of itself, and typically moves a centre by 0.1 eV, or by 0.3 for an early metal's d and 0.7 for a metal's p."}, "notes": ["Our DFT code projects the states on free atoms' orbitals, made orthogonal by Löwdin's method, and our own script averages over energy, so counts and shares are approximate.", "A shell's centre is the mean energy of the middle 80% of its filled states, over all its element's atoms, and its marks are the means around their 10% and 90% points. Its count includes its share of the bonds, so a formally empty shell has one too.", "What a shell has below the lowest energy that is counted, as in the 2s bands of N, O and F, is left out, so its count can be short.", "Energies are from the valence-band top, and states are counted down to −12 eV, or −17 for Ga 4s. A shell may have gaps between its marks, so its centre is a mean and needn't be a level. Weight in a distant band can pull a mark far out, and the centre too.", "The shares of the highest filled and the lowest empty state are means over any states that are degenerate with them. Those within 0.3 eV can differ, since a flatter band nearby can outweigh that state.", "The rest of the states lies in shells that aren't named, such as most elements' outer s, or in no orbital, as between the atoms. Most metals' empty p shells aren't projected on, so their neighbours' counts and shares take in part of that weight.", "These states are calculated without spin–orbit coupling, which would split Os 5d.", "The remaining notes are on the crystal's structure and ground state.", "With spin–orbit coupling a gap in r²SCAN is usually too narrow, so it needn't be nearer the real one than the gap without.", "The magnetic orders were compared without spin–orbit coupling, which is strong on Os, and can change which is lowest.", "r²SCAN can choose the wrong magnetic order, or give one to a crystal that really has none."], "caution": "The crystal's structure or ground state is in some doubt; see the notes after the results.", "structure": {"cell": {"a": 5.098, "b": 8.804, "c": 5.08, "beta": 109.82}, "sites": [["Li", "2a", 0, 0, 0], ["Li", "2a", 0, 0.3196, 0], ["Li", "2a", 0, 0.6618, 0], ["Li", "2b", 0, 0.16, 0.5], ["Ga", "2b", 0, 0.8272, 0.5], ["Os", "2b", 0, 0.493, 0.5], ["O", "4c", 0.2247, 0.6589, 0.7325], ["O", "4c", 0.2441, 0.4848, 0.2718], ["O", "4c", 0.2487, 0.8374, 0.2701]], "relaxed_in": "r²SCAN", "starting_structure": "a calculated one from the Open Quantum Materials Database"}, "values": {"filled_shells": {"Ga 4s": {"electrons_per_atom": 0.5, "centre_eV": -6.56, "lower_mark_eV": -7.6, "upper_mark_eV": -2.5}, "Ga 4p": {"electrons_per_atom": 0.7, "centre_eV": -5.11, "lower_mark_eV": -6.6, "upper_mark_eV": -2.6}, "Os 5d": {"electrons_per_atom": 5.3, "centre_eV": -4.31, "lower_mark_eV": -6.9, "upper_mark_eV": -0.2}, "O 2p": {"electrons_per_atom": 5.1, "centre_eV": -3.56, "lower_mark_eV": -6.3, "upper_mark_eV": -1.7}}, "shares_within_0.3_eV_of_the_valence_band_top_percent": {"O 2p": 49, "Os 5d": 47, "Ga 4p": 1, "Ga 4s": 1, "the rest": 3}, "shares_within_0.3_eV_of_the_conduction_band_bottom_percent": {"Os 5d": 67, "O 2p": 28, "Ga 4s": 2, "Ga 4p": 1, "the rest": 3}, "shares_of_the_highest_filled_state_percent": {"O 2p": 52, "Os 5d": 44, "the rest": 2}, "shares_of_the_lowest_empty_state_percent": {"Os 5d": 67, "O 2p": 26, "Ga 4s": 3, "the rest": 3}}, "ground_state": {"method": "r²SCAN", "program": "our DFT code", "energy_above_hull_meV_per_atom": 11, "magnetic_order": "antiferromagnetic"}, "notes_on_the_results": {"notes": ["The remaining notes are on the crystal's structure and ground state.", "A non-collinear magnetic order, of which none was calculated, is likely to be lower.", "Without a U, the gap in r²SCAN of a compound with moments on an open d shell can be several times too narrow."]}, "run_times": {"this_property": ["Our DFT code, r²SCAN single point with density of states (24 atoms, 75 k-points, 924-point k-mesh for the density of states, spin-polarised): 3.1 min on 16 vCPUs (Intel Xeon)."]}}